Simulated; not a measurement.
{"formula": "La2TiPd3Sb4", "space_group": "P-4m2", "property": "orbital make-up of the electronic states", "method": {"name": "r²SCAN, with Löwdin's projections of the states", "program": "our DFT code", "known_error": "In our tests on 61 crystals, our DFT code and VASP agreed within 0.05 eV on a centre and 1 point on a share nine times in ten, but another choice of orbitals often changes a share by 10 to 60% of itself, and typically moves a centre by 0.1 eV, or by 0.3 for an early metal's d and 0.7 for a metal's p."}, "notes": ["Our DFT code projects the states on free atoms' orbitals, made orthogonal by Löwdin's method, and our own script averages over energy, so counts and shares are approximate.", "A shell's centre is the mean energy of the middle 80% of its filled states, over all its element's atoms, and its marks are the means around their 10% and 90% points. Its count includes its share of the bonds, so a formally empty shell has one too.", "Energies are from the Fermi level, and states are counted down to −12 eV, or −17 for La 5d, Ti 3d, Sb 5s and Sb 5p. A shell may have gaps between its marks, so its centre is a mean and needn't be a level. Weight in a distant band can pull a mark far out, and the centre too.", "Densities of states are of both spins, and are converged to about 5%, except beside narrow peaks and in dips. Those at the Fermi level are averaged over about 0.1 eV, so beside a steep edge they take in its tail.", "The rest of the states lies in shells that aren't named, such as most elements' outer s, or in no orbital, as between the atoms. Most metals' empty p shells aren't projected on, so their neighbours' counts and shares take in part of that weight.", "The d shell of La is wide enough to take in part of the neighbours' states, so its weight in the filled states and at the Fermi level can be too high.", "The f shell of La is empty in the free atom, so its count is mixed in from other states, and its weight in the filled states and at the Fermi level depends much on the projection.", "These states are calculated without spin–orbit coupling, which would split Sb 5p.", "The remaining notes are on the crystal's structure and ground state.", "r²SCAN can give a metal moments that are too large, or that the real one lacks, and can choose the wrong order."], "values": {"filled_shells": {"La 5d": {"electrons_per_atom": 2.1, "centre_eV": -2.59, "lower_mark_eV": null, "upper_mark_eV": -0.4}, "La 4f": {"electrons_per_atom": 0.2, "centre_eV": -1.78, "lower_mark_eV": -4.8, "upper_mark_eV": -0.2}, "Ti 3d": {"electrons_per_atom": 2.9, "centre_eV": -1.51, "lower_mark_eV": -4.4, "upper_mark_eV": -0.2}, "Pd 4d": {"electrons_per_atom": 9.4, "centre_eV": -3.58, "lower_mark_eV": -5.1, "upper_mark_eV": -1.9}, "Sb 5s": {"electrons_per_atom": 1.6, "centre_eV": -10.03, "lower_mark_eV": -11.6, "upper_mark_eV": -4.6}, "Sb 5p": {"electrons_per_atom": 3.5, "centre_eV": -3.64, "lower_mark_eV": -5.9, "upper_mark_eV": -1.2}}, "states_at_the_fermi_level_per_eV_per_atom": 0.38, "mean_states_per_eV_per_atom_in_ranges_from_the_fermi_level": {"−1.5 to 0 eV": 0.48, "−0.3 to 0 eV": 0.43, "0 to 0.3 eV": 0.5, "0 to 1.5 eV": 0.9}, "shares_at_the_fermi_level_percent": {"La 5d": 29, "Ti 3d": 23, "Sb 5p": 20, "Pd 4d": 13, "La 4f": 5, "Sb 5s": 4, "the rest": 6}, "states_at_the_fermi_level_per_eV_per_atom_of_its_element": {"La 5d": 0.55, "La 4f": 0.087, "Ti 3d": 0.86, "Pd 4d": 0.16, "Sb 5s": 0.036, "Sb 5p": 0.19}}, "structure": {"cell": {"a": 4.553, "c": 11.292}, "sites": [["La", "2g", 0, 0.5, 0.2548], ["Ti", "1a", 0, 0, 0], ["Pd", "1b", 0.5, 0.5, 0], ["Pd", "2g", 0, 0.5, 0.6297], ["Sb", "1c", 0.5, 0.5, 0.5], ["Sb", "1d", 0, 0, 0.5], ["Sb", "2g", 0, 0.5, 0.8622]], "relaxed_in": "r²SCAN", "starting_structure": "a calculated one from the Alexandria database"}, "ground_state": {"method": "r²SCAN", "program": "our DFT code", "energy_above_hull_meV_per_atom": 99, "magnetic_order": "ferromagnetic"}, "notes_on_the_results": {"notes": ["Part of La 5d lies far down, among the s bands, which pull its lower mark down to −7.5 eV, so that isn't given as a value.", "Within 1.5 eV of the Fermi level the density of states, per eV and atom and averaged over about 0.1 eV, is highest (4.19) at the upper end of that range. Within 1.5 eV of the Fermi level it is lowest (0.38) at the Fermi level."]}, "run_times": {"this_property": ["Our DFT code, r²SCAN single point with density of states (10 atoms, 256 k-points, 1,350-point k-mesh for the density of states, spin-polarised): 2.2 min on 16 vCPUs (Intel Xeon)."]}}